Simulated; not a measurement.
{"material": "amorphous Sr₀.₇La₀.₃O₀.₇N₀.₃ on monolayer WS₂", "family": "amorphous insulators on monolayer channels", "design": {"channel": "WS2", "host": "Sr", "guest": "La", "share": 0.3, "nitrogen": 0.3}, "what": "one periodic stack of partly crystallised Sr₀.₇La₀.₃O₀.₇N₀.₃ and monolayer WS₂, with two interfaces", "formula": "La16Sr38W12H8N18O39S24", "method": "A stack is periodic, with one perfect trigonal prismatic sheet of 12 formula units between the two faces of a film of the insulator. The film was melted and quenched alone by the learned potential PET-MAD, with every mass set to 25 u, and four hydrogens on each face, which extra anions balance (two H₂O in an oxide). Restraints kept it within 21 Å, the anions apart, and each hydrogen on an anion near its face. That potential, with D3's dispersion, laid the sheet on the film and set the stack's height. Then r²SCAN+rVV10 relaxed its atoms for up to about eight steps at Γ, and r²SCAN at one other k-point lined up the sheet and the film's middle by the potentials at their atoms. The insulator's edges are medians over 6 cells of the glass alone, which PET-MAD quenched and r²SCAN relaxed. They are from PBE0 with 1/ε∞ of exact exchange, in one snapshot of PET-MAD's zero-point and 300 K vibrations. The sheet is cut from the 2H crystal, as r²SCAN+rVV10 relaxes that. Its edges are the free sheet's in HSE06, each moved as spin–orbit coupling moves r²SCAN's. The code is our DFT code, but for the crystal, the spin–orbit shifts and the glass's ε∞, which are VASP's.", "check_against_measurements": {"summary": "This method failed its check, against 20 barriers for holes by photoemission on MoS₂ and WS₂ of one or more layers. A change of insulator was 1.31 eV off (root mean square), where 0.5 was allowed and predicting no change gives 1.28. The values were 1.0 eV off, and the worst, one each of TiO₂ and ZnO, 2.5 eV. Three changes of channel on silica were 0.95 eV off, against 0.57. Six conduction edges by internal photoemission were from 0.4 eV too low to 1.4 eV too high. These figures are from before hydrogen was tethered to the anions in the melt. The channel's gap, which the barrier for electrons subtracts, is unchecked, as are the density, the permittivity and the bonds.", "properties": {}}, "caveats": ["The barriers rest on the dipoles of the film's faces, which the potential and the assumed amount of hydrogen set, and the standard errors leave that out. The potential feels no long-range field, and nothing keeps a film unpolarised. So a stack's barriers are for the film's middle, between faces whose own can differ by 2 eV. An insulator that is grown on a sheet may meet it quite differently, and its screening of the sheet's gap isn't included.", "A stack has a gap if r²SCAN gives it over 0.3 eV at its one k-point. The others are averaged in, and the mean is unsound if they are the majority.", "By our own rule, a cell is partly crystallised if its cations' strongest Bragg peak is over half a perfect crystal's. Glassy ones have 0.15 to 0.4 of it, and some lie between.", "The hybrid's gaps of these glasses can miss those of real films by about 2 eV either way. Silica's is 9.9 eV against a measured 8.9 (Afanas'ev and Stesmans, 2000).", "The quick quench leaves defects in some films, such as molecules of water, or silicon with under four anions."], "caution": "Some of these results are doubtful; see the notes after them.", "this_stack": {"electron_barrier_ev": null, "hole_barrier_ev": null, "r2scan_gap_at_one_k_point_ev": 0.02}, "mean_of_all_stacks": {"electron_barrier_ev": null, "hole_barrier_ev": null, "percent_with_a_gap": 0.0}, "partly_crystallised": true, "strongest_bragg_peak_of_the_cations": 0.861, "closest_pair_across_without_hydrogen": {"atoms": "S–N", "angstrom": 2.85}, "hydrogens_on_no_anion": 0, "oxygens_with_two_or_more_hydrogens": 0, "quench_ps": 15.0, "structure_from_learned_potential": {"lattice_angstrom": [[10.97, 0.0, 0.0], [-5.485, 9.5, 0.0], [0.0, 0.0, 27.455]], "sites_fractional": [["W", 0.1724, 0.6505, 0.0489], ["S", 0.8401, 0.316, 0.9904], ["S", 0.8367, 0.3168, 0.1058], ["W", 0.3388, 0.9839, 0.0476], ["S", 0.0077, 0.6506, 0.9911], ["S", 0.0039, 0.6496, 0.1053], ["W", 0.1723, 0.1489, 0.0487], ["S", 0.8399, 0.816, 0.9903], ["S", 0.8374, 0.8144, 0.1045], ["W", 0.3402, 0.4843, 0.0485], ["S", 0.005, 0.1501, 0.9923], ["S", 0.0036, 0.1478, 0.1057], ["W", 0.5071, 0.8155, 0.0477], ["S", 0.171, 0.483, 0.9928], ["S", 0.1727, 0.4825, 0.1057], ["W", 0.5057, 0.315, 0.0466], ["S", 0.1719, 0.9839, 0.991], ["S", 0.173, 0.9832, 0.1055], ["W", 0.6716, 0.649, 0.047], ["S", 0.3377, 0.3166, 0.9916], ["S", 0.3421, 0.3174, 0.1046], ["W", 0.8382, 0.9812, 0.0477], ["S", 0.5048, 0.649, 0.9905], ["S", 0.5071, 0.6495, 0.1051], ["W", 0.6735, 0.1492, 0.0476], ["S", 0.3388, 0.8158, 0.9911], ["S", 0.3421, 0.8197, 0.1047], ["W", 0.8393, 0.4822, 0.0473], ["S", 0.5068, 0.148, 0.9902], ["S", 0.5059, 0.1512, 0.1037], ["W", 0.0063, 0.8171, 0.048], ["S", 0.6718, 0.4821, 0.9901], ["S", 0.6712, 0.4811, 0.1024], ["W", 0.0035, 0.3162, 0.0491], ["S", 0.6731, 0.9822, 0.9903], ["S", 0.6735, 0.9815, 0.1042], ["O", 0.7627, 0.4659, 0.7561], ["O", 0.373, 0.683, 0.5764], ["La", 0.7562, 0.9786, 0.818], ["Sr", 0.1461, 0.0826, 0.3179], ["Sr", 0.8917, 0.748, 0.2144], ["Sr", 0.2208, 0.616, 0.6499], ["Sr", 0.551, 0.5958, 0.6109], ["N", 0.7317, 0.2134, 0.6488], ["O", 0.678, 0.4925, 0.4199], ["O", 0.6949, 0.3323, 0.5326], ["N", 0.6846, 0.5054, 0.2093], ["N", 0.3954, 0.0322, 0.5721], ["La", 0.8626, 0.4484, 0.6895], ["Sr", 0.4982, 0.4266, 0.2722], ["N", 0.9834, 0.6102, 0.2513], ["La", 0.5292, 0.0912, 0.5008], ["Sr", 0.2071, 0.7693, 0.5437], ["O", 0.6628, 0.3145, 0.3068], ["Sr", 0.5259, 0.7528, 0.5011], ["Sr", 0.1924, 0.6538, 0.2013], ["Sr", 0.5555, 0.0824, 0.7293], ["La", 0.8429, 0.073, 0.4584], ["N", 0.7009, 0.026, 0.5294], ["N", 0.991, 0.4719, 0.3681], ["N", 0.3331, 0.4846, 0.4642], ["O", 0.3277, 0.003, 0.3579], ["O", 0.0223, 0.1802, 0.6], ["Sr", 0.8676, 0.6, 0.5699], ["La", 0.8394, 0.2431, 0.3427], ["La", 0.2426, 0.7355, 0.7644], ["N", 0.5934, 0.0558, 0.2045], ["Sr", 0.8613, 0.9155, 0.5764], ["O", 0.3564, 0.8598, 0.4609], ["N", 0.2085, 0.8677, 0.8169], ["Sr", 0.1574, 0.2087, 0.893], ["O", 0.8403, 0.1643, 0.7631], ["Sr", 0.2267, 0.2599, 0.6593], ["Sr", 0.5034, 0.5818, 0.3895], ["O", 0.727, 0.5202, 0.646], ["La", 0.178, 0.9211, 0.4307], ["N", 0.6906, 0.8346, 0.6596], ["O", 0.6847, 0.164, 0.4184], ["Sr", 0.1768, 0.2619, 0.2038], ["La", 0.8103, 0.3939, 0.2296], ["Sr", 0.854, 0.4212, 0.4542], ["La", 0.1919, 0.2659, 0.4319], ["N", 0.9524, 0.2686, 0.2553], ["O", 0.0273, 0.0069, 0.4741], ["Sr", 0.5274, 0.4242, 0.501], ["Sr", 0.508, 0.3782, 0.748], ["Sr", 0.835, 0.7389, 0.4577], ["O", 0.3022, 0.1898, 0.2529], ["Sr", 0.8183, 0.8866, 0.3433], ["O", 0.4069, 0.1841, 0.6905], ["N", 0.0673, 0.0264, 0.7102], ["O", 0.509, 0.1917, 0.8004], ["Sr", 0.8752, 0.0852, 0.6843], ["La", 0.1322, 0.3556, 0.7732], ["N", 0.813, 0.5092, 0.874], ["O", 0.9889, 0.9784, 0.8451], ["Sr", 0.1755, 0.4351, 0.3123], ["Sr", 0.21, 0.9328, 0.6588], ["O", 0.9393, 0.9547, 0.2613], ["Sr", 0.8229, 0.5697, 0.3407], ["O", 0.5193, 0.8768, 0.782], ["O", 0.6791, 0.9899, 0.3076], ["La", 0.5366, 0.259, 0.6151], ["N", 0.2831, 0.2967, 0.8045], ["O", 0.7201, 0.7439, 0.7713], ["Sr", 0.2084, 0.4291, 0.5467], ["Sr", 0.5422, 0.928, 0.6139], ["O", 0.3254, 0.3325, 0.3587], ["Sr", 0.0705, 0.5224, 0.8881], ["O", 0.3311, 0.8299, 0.2562], ["O", 0.6431, 0.6517, 0.3163], ["La", 0.8084, 0.0506, 0.2324], ["Sr", 0.5074, 0.253, 0.3842], ["N", 0.3818, 0.3377, 0.5831], ["O", 0.3061, 0.4687, 0.8914], ["O", 0.0499, 0.851, 0.5871], ["Sr", 0.7739, 0.3098, 0.8215], ["Sr", 0.8942, 0.6809, 0.8098], ["O", 0.0314, 0.5062, 0.589], ["Sr", 0.2044, 0.0942, 0.5458], ["La", 0.5326, 0.7286, 0.7256], ["O", 0.9861, 0.15, 0.3745], ["La", 0.8632, 0.2583, 0.5732], ["O", 0.3843, 0.8528, 0.6869], ["O", 0.0619, 0.6849, 0.7], ["O", 0.3463, 0.6739, 0.3543], ["O", 0.0002, 0.3072, 0.4851], ["O", 0.3517, 0.1598, 0.8932], ["N", 0.3, 0.4938, 0.7083], ["O", 0.9721, 0.2711, 0.8692], ["O", 0.0342, 0.6871, 0.475], ["O", 0.0858, 0.525, 0.8022], ["O", 0.6669, 0.0761, 0.8644], ["Sr", 0.4897, 0.7496, 0.2784], ["La", 0.4293, 0.0235, 0.8636], ["N", 0.3187, 0.5116, 0.236], ["Sr", 0.192, 0.5964, 0.4295], ["O", 0.3481, 0.1651, 0.4603], ["Sr", 0.8659, 0.7687, 0.6978], ["Sr", 0.4431, 0.0794, 0.2684], ["Sr", 0.4932, 0.3912, 0.8706], ["La", 0.2014, 0.0645, 0.7814], ["O", 0.0058, 0.8275, 0.3693], ["N", 0.6965, 0.6768, 0.5342], ["O", 0.6767, 0.84, 0.4221], ["Sr", 0.5078, 0.9205, 0.3835], ["Sr", 0.1597, 0.744, 0.3195], ["H", 0.6124, 0.5055, 0.1856], ["H", 0.5011, 0.9604, 0.2056], ["H", 0.5965, 0.0842, 0.1692], ["H", 0.3821, 0.5458, 0.2054], ["H", 0.3446, 0.5297, 0.9192], ["H", 0.0118, 0.9271, 0.8684], ["H", 0.884, 0.2101, 0.886], ["H", 0.8091, 0.5346, 0.9095]]}, "structure_after_r2scan": {"lattice_angstrom": [[10.97, 0.0, 0.0], [-5.485, 9.5, 0.0], [0.0, 0.0, 27.455]], "sites_fractional": [["W", 0.1413, 0.6258, 0.0492], ["S", 0.8094, 0.2947, 0.9897], ["S", 0.8082, 0.2962, 0.1068], ["W", 0.3017, 0.9555, 0.0474], ["S", 0.976, 0.6268, 0.9914], ["S", 0.9729, 0.6246, 0.1066], ["W", 0.1383, 0.121, 0.0489], ["S", 0.8082, 0.7914, 0.9912], ["S", 0.8067, 0.791, 0.1063], ["W", 0.3122, 0.4666, 0.0493], ["S", 0.9729, 0.1251, 0.9922], ["S", 0.973, 0.1243, 0.1066], ["W", 0.4762, 0.7901, 0.0485], ["S", 0.1393, 0.4572, 0.9931], ["S", 0.1394, 0.457, 0.1064], ["W", 0.4764, 0.2926, 0.047], ["S", 0.1391, 0.959, 0.99], ["S", 0.1415, 0.9589, 0.107], ["W", 0.6406, 0.6245, 0.0485], ["S", 0.3062, 0.2944, 0.9928], ["S", 0.3094, 0.2935, 0.1045], ["W", 0.8066, 0.9572, 0.0487], ["S", 0.4772, 0.627, 0.9909], ["S", 0.4779, 0.628, 0.1074], ["W", 0.6487, 0.1284, 0.0483], ["S", 0.308, 0.7903, 0.9909], ["S", 0.3103, 0.7948, 0.1051], ["W", 0.8081, 0.4586, 0.0479], ["S", 0.4766, 0.1228, 0.9911], ["S", 0.4733, 0.1235, 0.103], ["W", 0.977, 0.7952, 0.0488], ["S", 0.6418, 0.4594, 0.99], ["S", 0.6406, 0.4563, 0.1045], ["W", 0.9686, 0.2908, 0.0492], ["S", 0.6416, 0.9578, 0.9911], ["S", 0.6414, 0.9575, 0.1057], ["O", 0.7664, 0.4791, 0.7584], ["O", 0.3819, 0.6876, 0.5765], ["La", 0.7567, 0.98, 0.8175], ["Sr", 0.1698, 0.0845, 0.3201], ["Sr", 0.9261, 0.7702, 0.2125], ["Sr", 0.2257, 0.6229, 0.6493], ["Sr", 0.561, 0.6058, 0.6111], ["N", 0.7305, 0.2192, 0.6494], ["O", 0.6911, 0.5003, 0.4199], ["O", 0.7034, 0.3382, 0.5337], ["N", 0.7057, 0.5325, 0.2042], ["N", 0.4025, 0.0361, 0.572], ["La", 0.8683, 0.4592, 0.6925], ["Sr", 0.513, 0.4266, 0.2703], ["N", 0.0023, 0.6237, 0.2518], ["La", 0.5388, 0.097, 0.5007], ["Sr", 0.216, 0.7735, 0.5427], ["O", 0.6787, 0.3298, 0.3048], ["Sr", 0.538, 0.7605, 0.501], ["Sr", 0.2019, 0.6383, 0.2041], ["Sr", 0.5601, 0.0862, 0.7308], ["La", 0.8556, 0.0828, 0.4579], ["N", 0.7127, 0.0343, 0.5284], ["N", 0.0046, 0.4807, 0.369], ["N", 0.3473, 0.4892, 0.4643], ["O", 0.3454, 0.0059, 0.3568], ["O", 0.0301, 0.1904, 0.6], ["Sr", 0.877, 0.6089, 0.5716], ["La", 0.8531, 0.2548, 0.3431], ["La", 0.2388, 0.7389, 0.7663], ["N", 0.639, 0.128, 0.1995], ["Sr", 0.871, 0.9248, 0.5755], ["O", 0.3678, 0.8622, 0.4603], ["N", 0.2061, 0.874, 0.8182], ["Sr", 0.1509, 0.2007, 0.8906], ["O", 0.8271, 0.1621, 0.7621], ["Sr", 0.2333, 0.2677, 0.6589], ["Sr", 0.5201, 0.5871, 0.3894], ["O", 0.7333, 0.5271, 0.6481], ["La", 0.1909, 0.9245, 0.4302], ["N", 0.6962, 0.8422, 0.6605], ["O", 0.6961, 0.171, 0.417], ["Sr", 0.1729, 0.2344, 0.2098], ["La", 0.8213, 0.4057, 0.2294], ["Sr", 0.8666, 0.4326, 0.4545], ["La", 0.2076, 0.2695, 0.4313], ["N", 0.9572, 0.2748, 0.2545], ["O", 0.0379, 0.014, 0.4738], ["Sr", 0.5423, 0.4327, 0.5008], ["Sr", 0.5136, 0.3866, 0.7476], ["Sr", 0.8478, 0.7494, 0.4575], ["O", 0.3252, 0.1862, 0.2542], ["Sr", 0.8359, 0.9007, 0.3418], ["O", 0.4056, 0.1852, 0.6927], ["N", 0.0669, 0.0405, 0.7103], ["O", 0.5136, 0.2015, 0.8027], ["Sr", 0.8765, 0.0947, 0.6828], ["La", 0.1323, 0.3564, 0.7715], ["N", 0.8081, 0.507, 0.8775], ["O", 0.9913, 0.9732, 0.8425], ["Sr", 0.1865, 0.4296, 0.3153], ["Sr", 0.2167, 0.9378, 0.6578], ["O", 0.9764, 0.9876, 0.2552], ["Sr", 0.8401, 0.5831, 0.3404], ["O", 0.5157, 0.8805, 0.7851], ["O", 0.6832, 0.9932, 0.3051], ["La", 0.5445, 0.2637, 0.6158], ["N", 0.2809, 0.2949, 0.8043], ["O", 0.7175, 0.7499, 0.773], ["Sr", 0.2186, 0.4356, 0.5464], ["Sr", 0.5473, 0.9324, 0.6136], ["O", 0.3428, 0.3366, 0.3583], ["Sr", 0.0742, 0.5197, 0.8876], ["O", 0.3509, 0.8266, 0.2535], ["O", 0.662, 0.6605, 0.3159], ["La", 0.8151, 0.0609, 0.2325], ["Sr", 0.5226, 0.2592, 0.3837], ["N", 0.3933, 0.3426, 0.5839], ["O", 0.295, 0.4658, 0.8924], ["O", 0.0598, 0.86, 0.5866], ["Sr", 0.7789, 0.3177, 0.8221], ["Sr", 0.8898, 0.6902, 0.815], ["O", 0.0433, 0.5169, 0.5864], ["Sr", 0.215, 0.0987, 0.5449], ["La", 0.5311, 0.735, 0.726], ["O", 0.0044, 0.1621, 0.3717], ["La", 0.8735, 0.2685, 0.5711], ["O", 0.389, 0.8554, 0.688], ["O", 0.0669, 0.6957, 0.6998], ["O", 0.3585, 0.674, 0.3538], ["O", 0.0073, 0.317, 0.4868], ["O", 0.3533, 0.1629, 0.8974], ["N", 0.3005, 0.498, 0.708], ["O", 0.9682, 0.268, 0.8704], ["O", 0.0451, 0.6945, 0.4741], ["O", 0.0815, 0.5236, 0.8017], ["O", 0.6718, 0.083, 0.8661], ["Sr", 0.5025, 0.7426, 0.2788], ["La", 0.434, 0.0291, 0.8634], ["N", 0.324, 0.4973, 0.2384], ["Sr", 0.2051, 0.6001, 0.4301], ["O", 0.3603, 0.1698, 0.4589], ["Sr", 0.8658, 0.7749, 0.7002], ["Sr", 0.4631, 0.0738, 0.2691], ["Sr", 0.4904, 0.3877, 0.8689], ["La", 0.2101, 0.0709, 0.7761], ["O", 0.0215, 0.8386, 0.3671], ["N", 0.7071, 0.6838, 0.5342], ["O", 0.6919, 0.8478, 0.4203], ["Sr", 0.5208, 0.9239, 0.3839], ["Sr", 0.1785, 0.7473, 0.3194], ["H", 0.6433, 0.5671, 0.1883], ["H", 0.5689, 0.0238, 0.1924], ["H", 0.6149, 0.1746, 0.1721], ["H", 0.3819, 0.5258, 0.2064], ["H", 0.3412, 0.5274, 0.9197], ["H", 0.0486, 0.9365, 0.8564], ["H", 0.8744, 0.2046, 0.8836], ["H", 0.8072, 0.5416, 0.912]]}, "definitions": "The barrier for holes is the channel's valence edge less the insulator's, and that for electrons is the insulator's conduction edge less the channel's. By our own rule, the glass's valence edge passes over one filled level for every 20 anions, which in oxides usually puts it 0.2 to 0.7 eV under the highest, and with nitrogen can put it further. Its conduction edge passes over up to as many empty levels that are spread over fewer than ten atoms.", "notes_on_the_results": {"caveats": ["Half or more of this design's stacks partly crystallised, so its mean barriers aren't those of a wholly amorphous insulator."], "why_null": "Most of this design's stacks have no gap, so charge can cross their interfaces and pin the line-up. The mean barriers are left null, as are those of each stack with no gap."}, "run_times": ["r²SCAN and HSE06 on the channel in our DFT code, 2 runs (3 to 12 atoms): 22 to 28 s each on 16 vCPUs (AMD EPYC, Intel Xeon).", "melt, quench and vibrations of the glass with PET-MAD, 6 runs (100 atoms): 1,282 to 2,159 s each on 4 vCPUs (AMD EPYC).", "r²SCAN relaxation of the glass in our DFT code, 6 runs (100 atoms): 199 to 1,052 s each on 16 vCPUs (AMD EPYC, Intel Xeon).", "levels of the glass in our DFT code, once with HSE06 and twice with dielectric-dependent PBE0, 6 runs (100 atoms): 358 to 987 s each on 16 vCPUs (AMD EPYC, Intel Xeon).", "melt and quench of the film with PET-MAD, 16 runs (119 atoms): 1,651 to 2,405 s each on 4 vCPUs (AMD EPYC).", "relaxation of the sheet on the film with PET-MAD and D3, 16 runs (155 atoms): 292 to 1,172 s each on 4 vCPUs (AMD EPYC).", "r²SCAN+rVV10 relaxation of the stack in our DFT code, 16 runs (155 atoms): 101 to 219 s each on 16 vCPUs (AMD EPYC, Intel Xeon)."]}